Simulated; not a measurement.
{"formula": "Sc3Ru3SiP2", "space_group": "P-62m", "property": "plasma frequency and Fermi velocity", "method": {"name": "r²SCAN", "program": "The DFT code and BoltzTraP2 26.3.1", "known_error": "In our tests on 28 metals, its plasma frequencies missed the measured ones by 13% in the median and were mostly too high, most of all in the magnets Fe and FeSn, at 1.7 and 2.6 times the measured."}, "notes": ["BoltzTraP2 interpolated the bands from 140 irreducible k-points. The sums over the Fermi surface are at 300 K, without spin–orbit coupling. The plasma frequency is Drude's, unscreened. All electrons are taken to have one mean free path λ, which isn't calculated. Correlations that make electrons heavier are left out."], "caution": "Some of these results are doubtful; see the notes after them.", "values": {"plasma_frequency_eV": 3.93, "rms_fermi_velocity_1e5_m_per_s": 5.78, "resistivity_times_mean_free_path_1e-16_ohm_m2": 19.4, "lowest_plasma_frequency_eV": 1.23, "highest_plasma_frequency_eV": 6.58, "resistivity_times_mean_free_path_along_best_axis_1e-16_ohm_m2": 7.2, "resistivity_times_mean_free_path_along_worst_axis_1e-16_ohm_m2": 126}, "structure": {"cell": {"a": 6.605, "c": 3.589}, "sites": [["Sc", "3f", 0.4115, 0, 0], ["Ru", "3g", 0.752, 0, 0.5], ["Si", "1a", 0, 0, 0], ["P", "2d", "1/3", "2/3", 0.5]], "relaxed_in": "r²SCAN", "starting_structure": "a calculated one, made by putting other elements into a structure from the Materials Project or the Crystallography Open Database and relaxing it with the learned potential PET-OMat"}, "ground_state": {"method": "r²SCAN", "program": "dft", "energy_above_hull_meV_per_atom": 0, "magnetic_order": "none"}, "notes_on_the_results": {"notes": ["The plasma frequency is 1.23 eV in the ab plane and 6.58 along c, with a root mean square of 3.93. On their own k-mesh, these sums have 0.27 states per eV and atom at the Fermi level.", "The resistivity times λ is 126 × 10⁻¹⁶ Ω m² in the ab plane and 7.20 along c, with a harmonic mean of 19.4.", "Its free electrons move almost only along one direction. Such a metal often opens a gap by a Peierls distortion, which needs a larger cell or less symmetry than the relaxation allows."]}, "run_times": {"this_property": ["r²SCAN single point with band energies, 2 runs (9 atoms, 396 k-points): 19 s (bands at 56 k-points) and 26 s (bands at 140 k-points) on 4 vCPUs (AMD EPYC).", "r²SCAN single point with band energies (9 atoms, 396 k-points, bands at 320 k-points): 20 s on 16 vCPUs (AMD EPYC).", "BoltzTraP2, band interpolation and Boltzmann transport, 2 runs (9 atoms, 4 bands): 4 s (56 irreducible k-points) and 4 s (140 irreducible k-points) on 4 vCPUs (AMD EPYC).", "Together these used 8.9 vCPU-minutes."]}}